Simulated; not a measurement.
{"series": "Selective deposition: a layer of HBpin [pinacolborane] on each surface", "what_changes": "the surface", "about": "These values are gathered from the members' own records, and the series may have further members that aren't given here. A pair of members is compared in the methods that have both. The methods disagree on it if two put it in opposite orders, each by more than any stated margin, and it's otherwise too close to tell if one is within that margin. Signs are counted likewise. A percentage is null where the mean size is within the margin. Agreement between methods doesn't show that they're right.", "quantities": [{"quantity": "the energy of adding the first molecule, in eV", "methods_and_checks": [{"for": ["amorphous Al₂O₃ with 7.2 OH per nm²", "amorphous HfO₂ with 6.7 OH per nm²", "amorphous SiO₂ with 4.1 OH per nm²", "amorphous Si₃N₄ with 4.3 NH₂ and 4.3 NH per nm²"], "about": "Plane-wave PAW DFT on slabs in the DFT code, with no zero-point terms. Learned potentials proposed the packings, r²SCAN+rVV10 relaxed them, and any other method is a single point on those. Each energy is that of its own equation, and the full layer is by our own criterion. A lower packing may exist. This method's transition states missed our check against measurements: r²SCAN+rVV10 put 18 of 19, mostly of small molecules on silicon and metals, lower against the gas than experiments do, and was off by 0.38 eV on average (76% of their mean size, or 3.7 decades in a rate at 250 °C), and rev-vdW-DF2 by 0.30 eV (59%). A second check judged r²SCAN+rVV10's mean errors by pass marks that we fixed beforehand. Its measurements are mostly of small molecules, and its desorptions mostly of weakly bound ones, near 200 K. The 55 free-energy barriers to desorption from metals were 22% off, mostly too high, which passes, but is no better than guessing one value for all (rev-vdW-DF2 was 30% off, mostly too low, and misses). Without Au and Ag r²SCAN+rVV10's error is 32%, which would miss. The 31 on bare oxides and graphite were 18% off, which passes (rev-vdW-DF2 was 29% off, and misses). The 20 prefactors of desorption were 1.5 decades off, mostly too high, which only just passes, but is no better than guessing one value for all. The 16 free-energy barriers to a first reaction on metals were 26% off, mostly too low, which misses (rev-vdW-DF2 was 26% off, mostly too low, and misses). The 14 free-energy barriers to a layer's decomposition on metals were 51% off, mostly too high, which misses, and is no better than guessing one value for all (rev-vdW-DF2 was 50% off, and misses). The worst was four times too high, in a perfect layer that left its fragments no free site, and 3 more layers gave no value. The 10 chances that a precursor reacts at a collision were 4.2 decades off, too high in 8, which misses, and is no better than guessing one value for all (rev-vdW-DF2 was 4.0 decades off, too high in 8, and misses). About half of those references are our estimates from the dose that saturates a face, whereas the calculation is for its best site. The 12 chances that H₂ or CH₄ reacts at a collision with a metal were 1.6 decades off, too high in 12, which passes (rev-vdW-DF2 was 1.0 decades off, too high in 10, and passes). The 43 full layers' densities were 27% off, which misses. On metals the outcome was right for 42 of 43 molecules that react on heating, and 18 of 27 that leave whole, which misses. Another 5 of its slowest cases hadn't ended. No rate was checked for a precursor of Mo, Ru or Hf, on a native oxide, or for any precursor on a layer. These are calculated steps on ideal slabs, and no forecast of whether or where a film grows, even where the methods agree. A rule that we built on such steps called 22 of 50 published cases of selective deposition rightly (44%), where always saying “no selectivity” gets 25."}, {"for": ["bare Cu(111)", "bare Mo(110)", "bare Ru(0001)", "bare TiN(100)", "bare W(110)"], "about": "Plane-wave PAW DFT on slabs in the DFT code, with no zero-point terms. Learned potentials proposed the packings, r²SCAN+rVV10 relaxed them, and any other method is a single point on those. Each energy is that of its own equation, and the full layer is by our own criterion. A lower packing may exist. This method's transition states missed our check against measurements: r²SCAN+rVV10 put 18 of 19, mostly of small molecules on silicon and metals, lower against the gas than experiments do, and was off by 0.38 eV on average (76% of their mean size, or 3.7 decades in a rate at 250 °C), and rev-vdW-DF2 by 0.30 eV (59%). A second check judged r²SCAN+rVV10's mean errors by pass marks that we fixed beforehand. Its measurements are mostly of small molecules, and its desorptions mostly of weakly bound ones, near 200 K. The 55 free-energy barriers to desorption from metals were 22% off, mostly too high, which passes, but is no better than guessing one value for all (rev-vdW-DF2 was 30% off, mostly too low, and misses). Without Au and Ag r²SCAN+rVV10's error is 32%, which would miss. The 31 on bare oxides and graphite were 18% off, which passes (rev-vdW-DF2 was 29% off, and misses). The 20 prefactors of desorption were 1.5 decades off, mostly too high, which only just passes, but is no better than guessing one value for all. The 16 free-energy barriers to a first reaction on metals were 26% off, mostly too low, which misses (rev-vdW-DF2 was 26% off, mostly too low, and misses). The 14 free-energy barriers to a layer's decomposition on metals were 51% off, mostly too high, which misses, and is no better than guessing one value for all (rev-vdW-DF2 was 50% off, and misses). The worst was four times too high, in a perfect layer that left its fragments no free site, and 3 more layers gave no value. The 10 chances that a precursor reacts at a collision were 4.2 decades off, too high in 8, which misses, and is no better than guessing one value for all (rev-vdW-DF2 was 4.0 decades off, too high in 8, and misses). About half of those references are our estimates from the dose that saturates a face, whereas the calculation is for its best site. The 12 chances that H₂ or CH₄ reacts at a collision with a metal were 1.6 decades off, too high in 12, which passes (rev-vdW-DF2 was 1.0 decades off, too high in 10, and passes). The 43 full layers' densities were 27% off, which misses. On metals the outcome was right for 42 of 43 molecules that react on heating, and 18 of 27 that leave whole, which misses. Another 5 of its slowest cases hadn't ended. No rate was checked for a precursor of Mo, Ru or Hf, on a native oxide, or for any precursor on a layer. The agreement is also counted without RPBE, for lack of a dispersion term. These are calculated steps on ideal slabs, and no forecast of whether or where a film grows, even where the methods agree. A rule that we built on such steps called 22 of 50 published cases of selective deposition rightly (44%), where always saying “no selectivity” gets 25."}], "members": [{"member": "amorphous Al₂O₃ with 7.2 OH per nm²", "note": "HBpin + H* → BC₆H₁₂O₂* + H₂, up to 2.7 per nm².", "r²SCAN+rVV10": -1.74, "rev-vdW-DF2": -1.62, "optB88-vdW": -1.78, "HSE06-D3(BJ)": -1.68, "ωB97M-V": -1.69}, {"member": "amorphous HfO₂ with 6.7 OH per nm²", "note": "HBpin + H* → BC₆H₁₂O₂* + H₂, up to 3.3 per nm². Its own record lists a doubt.", "r²SCAN+rVV10": -1.88, "rev-vdW-DF2": -1.65, "optB88-vdW": -1.89, "HSE06-D3(BJ)": -1.87, "ωB97M-V": -1.9}, {"member": "amorphous SiO₂ with 4.1 OH per nm²", "note": "HBpin + H* → BC₆H₁₂O₂* + H₂, up to 2.8 per nm². Its own record lists a doubt.", "r²SCAN+rVV10": -1.79, "rev-vdW-DF2": -1.7, "optB88-vdW": -1.96, "HSE06-D3(BJ)": -1.77, "ωB97M-V": -1.78}, {"member": "amorphous Si₃N₄ with 4.3 NH₂ and 4.3 NH per nm²", "note": "HBpin + H* → BC₆H₁₂O₂* + H₂, up to 1.7 per nm².", "r²SCAN+rVV10": -1.25, "rev-vdW-DF2": -1.21, "optB88-vdW": -1.36, "HSE06-D3(BJ)": -1.27, "ωB97M-V": -1.27}, {"member": "bare Cu(111)", "note": "HBpin → BC₆H₁₂O₂* + ½ H₂ (scission of its B–H bond), up to 2.7 per nm².", "r²SCAN+rVV10": -0.49, "rev-vdW-DF2": -0.21, "optB88-vdW": -0.27, "RPBE": 0.78}, {"member": "bare Mo(110)", "note": "HBpin → BC₆H₁₂O₂* + ½ H₂ (scission of its B–H bond), up to 2.6 per nm².", "r²SCAN+rVV10": -1.54, "rev-vdW-DF2": -1.33, "optB88-vdW": -1.34, "RPBE": 0.01}, {"member": "bare Ru(0001)", "note": "HBpin → BC₆H₁₂O₂* + ½ H₂ (scission of its B–H bond), up to 2.5 per nm².", "r²SCAN+rVV10": -1.46, "rev-vdW-DF2": -1.14, "optB88-vdW": -1.14, "RPBE": 0.28}, {"member": "bare TiN(100)", "note": "HBpin → HBpin*, up to 2.2 per nm². Its own record lists a doubt.", "r²SCAN+rVV10": -1.75, "rev-vdW-DF2": -1.41, "optB88-vdW": -1.54, "RPBE": 0.24}, {"member": "bare W(110)", "note": "HBpin → BC₆H₁₂O₂* + ½ H₂ (scission of its B–H bond), up to 2.7 per nm². Its own record lists a doubt.", "r²SCAN+rVV10": -1.47, "rev-vdW-DF2": -1.23, "optB88-vdW": -1.24, "RPBE": 0.11}], "agreement": {"margin": 0.03, "all methods but RPBE": {"on_each_member's_sign": {"agree": 9, "disagree": 0}, "on_each_pair's_order": {"agree": 29, "disagree": 3, "too_close_to_tell": 4}}, "all methods": {"on_each_member's_sign": {"agree": 4, "disagree": 4, "too_close_to_tell": 1}, "on_each_pair's_order": {"agree": 27, "disagree": 5, "too_close_to_tell": 4}}, "rev-vdW-DF2 against r²SCAN+rVV10": {"on_each_member's_sign": {"agree": 9, "disagree": 0}, "on_each_pair's_order": {"agree": 30, "disagree": 2, "too_close_to_tell": 4}, "mean_difference": 0.208, "mean_absolute_difference_as_percent_of_the_mean_size": 14.0, "mean_absolute_difference_in_changes_between_members_as_percent_of_their_mean_size": 27.9}, "optB88-vdW against r²SCAN+rVV10": {"on_each_member's_sign": {"agree": 9, "disagree": 0}, "on_each_pair's_order": {"agree": 30, "disagree": 3, "too_close_to_tell": 3}, "mean_difference": 0.0944, "mean_absolute_difference_as_percent_of_the_mean_size": 11.3, "mean_absolute_difference_in_changes_between_members_as_percent_of_their_mean_size": 46.3}, "HSE06-D3(BJ) against r²SCAN+rVV10": {"on_each_member's_sign": {"agree": 4, "disagree": 0}, "on_each_pair's_order": {"agree": 6, "disagree": 0}, "mean_difference": 0.0175, "mean_absolute_difference_as_percent_of_the_mean_size": 1.7, "mean_absolute_difference_in_changes_between_members_as_percent_of_their_mean_size": 12.9}, "ωB97M-V against r²SCAN+rVV10": {"on_each_member's_sign": {"agree": 4, "disagree": 0}, "on_each_pair's_order": {"agree": 6, "disagree": 0}, "mean_difference": 0.005, "mean_absolute_difference_as_percent_of_the_mean_size": 1.5, "mean_absolute_difference_in_changes_between_members_as_percent_of_their_mean_size": 12.4}, "RPBE against r²SCAN+rVV10": {"on_each_member's_sign": {"agree": 0, "disagree": 4, "too_close_to_tell": 1}, "on_each_pair's_order": {"agree": 7, "disagree": 2, "too_close_to_tell": 1}, "mean_difference": 1.63, "mean_absolute_difference_as_percent_of_the_mean_size": 121.2, "mean_absolute_difference_in_changes_between_members_as_percent_of_their_mean_size": 62.7}}}, {"quantity": "the mean energy of adding a molecule, up to the full layer, in eV", "methods_and_checks": [{"for": ["amorphous Al₂O₃ with 7.2 OH per nm²", "amorphous HfO₂ with 6.7 OH per nm²", "amorphous SiO₂ with 4.1 OH per nm²", "amorphous Si₃N₄ with 4.3 NH₂ and 4.3 NH per nm²"], "about": "Plane-wave PAW DFT on slabs in the DFT code, with no zero-point terms. Learned potentials proposed the packings, r²SCAN+rVV10 relaxed them, and any other method is a single point on those. Each energy is that of its own equation, and the full layer is by our own criterion. A lower packing may exist. This method's transition states missed our check against measurements: r²SCAN+rVV10 put 18 of 19, mostly of small molecules on silicon and metals, lower against the gas than experiments do, and was off by 0.38 eV on average (76% of their mean size, or 3.7 decades in a rate at 250 °C), and rev-vdW-DF2 by 0.30 eV (59%). A second check judged r²SCAN+rVV10's mean errors by pass marks that we fixed beforehand. Its measurements are mostly of small molecules, and its desorptions mostly of weakly bound ones, near 200 K. The 55 free-energy barriers to desorption from metals were 22% off, mostly too high, which passes, but is no better than guessing one value for all (rev-vdW-DF2 was 30% off, mostly too low, and misses). Without Au and Ag r²SCAN+rVV10's error is 32%, which would miss. The 31 on bare oxides and graphite were 18% off, which passes (rev-vdW-DF2 was 29% off, and misses). The 20 prefactors of desorption were 1.5 decades off, mostly too high, which only just passes, but is no better than guessing one value for all. The 16 free-energy barriers to a first reaction on metals were 26% off, mostly too low, which misses (rev-vdW-DF2 was 26% off, mostly too low, and misses). The 14 free-energy barriers to a layer's decomposition on metals were 51% off, mostly too high, which misses, and is no better than guessing one value for all (rev-vdW-DF2 was 50% off, and misses). The worst was four times too high, in a perfect layer that left its fragments no free site, and 3 more layers gave no value. The 10 chances that a precursor reacts at a collision were 4.2 decades off, too high in 8, which misses, and is no better than guessing one value for all (rev-vdW-DF2 was 4.0 decades off, too high in 8, and misses). About half of those references are our estimates from the dose that saturates a face, whereas the calculation is for its best site. The 12 chances that H₂ or CH₄ reacts at a collision with a metal were 1.6 decades off, too high in 12, which passes (rev-vdW-DF2 was 1.0 decades off, too high in 10, and passes). The 43 full layers' densities were 27% off, which misses. On metals the outcome was right for 42 of 43 molecules that react on heating, and 18 of 27 that leave whole, which misses. Another 5 of its slowest cases hadn't ended. No rate was checked for a precursor of Mo, Ru or Hf, on a native oxide, or for any precursor on a layer. These are calculated steps on ideal slabs, and no forecast of whether or where a film grows, even where the methods agree. A rule that we built on such steps called 22 of 50 published cases of selective deposition rightly (44%), where always saying “no selectivity” gets 25."}, {"for": ["bare Cu(111)", "bare Mo(110)", "bare Ru(0001)", "bare TiN(100)", "bare W(110)"], "about": "Plane-wave PAW DFT on slabs in the DFT code, with no zero-point terms. Learned potentials proposed the packings, r²SCAN+rVV10 relaxed them, and any other method is a single point on those. Each energy is that of its own equation, and the full layer is by our own criterion. A lower packing may exist. This method's transition states missed our check against measurements: r²SCAN+rVV10 put 18 of 19, mostly of small molecules on silicon and metals, lower against the gas than experiments do, and was off by 0.38 eV on average (76% of their mean size, or 3.7 decades in a rate at 250 °C), and rev-vdW-DF2 by 0.30 eV (59%). A second check judged r²SCAN+rVV10's mean errors by pass marks that we fixed beforehand. Its measurements are mostly of small molecules, and its desorptions mostly of weakly bound ones, near 200 K. The 55 free-energy barriers to desorption from metals were 22% off, mostly too high, which passes, but is no better than guessing one value for all (rev-vdW-DF2 was 30% off, mostly too low, and misses). Without Au and Ag r²SCAN+rVV10's error is 32%, which would miss. The 31 on bare oxides and graphite were 18% off, which passes (rev-vdW-DF2 was 29% off, and misses). The 20 prefactors of desorption were 1.5 decades off, mostly too high, which only just passes, but is no better than guessing one value for all. The 16 free-energy barriers to a first reaction on metals were 26% off, mostly too low, which misses (rev-vdW-DF2 was 26% off, mostly too low, and misses). The 14 free-energy barriers to a layer's decomposition on metals were 51% off, mostly too high, which misses, and is no better than guessing one value for all (rev-vdW-DF2 was 50% off, and misses). The worst was four times too high, in a perfect layer that left its fragments no free site, and 3 more layers gave no value. The 10 chances that a precursor reacts at a collision were 4.2 decades off, too high in 8, which misses, and is no better than guessing one value for all (rev-vdW-DF2 was 4.0 decades off, too high in 8, and misses). About half of those references are our estimates from the dose that saturates a face, whereas the calculation is for its best site. The 12 chances that H₂ or CH₄ reacts at a collision with a metal were 1.6 decades off, too high in 12, which passes (rev-vdW-DF2 was 1.0 decades off, too high in 10, and passes). The 43 full layers' densities were 27% off, which misses. On metals the outcome was right for 42 of 43 molecules that react on heating, and 18 of 27 that leave whole, which misses. Another 5 of its slowest cases hadn't ended. No rate was checked for a precursor of Mo, Ru or Hf, on a native oxide, or for any precursor on a layer. The agreement is also counted without RPBE, for lack of a dispersion term. These are calculated steps on ideal slabs, and no forecast of whether or where a film grows, even where the methods agree. A rule that we built on such steps called 22 of 50 published cases of selective deposition rightly (44%), where always saying “no selectivity” gets 25."}], "members": [{"member": "amorphous Al₂O₃ with 7.2 OH per nm²", "note": "HBpin + H* → BC₆H₁₂O₂* + H₂, up to 2.7 per nm².", "r²SCAN+rVV10": -1.68, "rev-vdW-DF2": -1.56, "optB88-vdW": -1.82, "HSE06-D3(BJ)": -1.63, "ωB97M-V": -1.73}, {"member": "amorphous HfO₂ with 6.7 OH per nm²", "note": "HBpin + H* → BC₆H₁₂O₂* + H₂, up to 3.3 per nm². Its own record lists a doubt.", "r²SCAN+rVV10": -1.5, "rev-vdW-DF2": -1.34, "optB88-vdW": -1.63, "HSE06-D3(BJ)": -1.5, "ωB97M-V": -1.58}, {"member": "amorphous SiO₂ with 4.1 OH per nm²", "note": "HBpin + H* → BC₆H₁₂O₂* + H₂, up to 2.8 per nm². Its own record lists a doubt.", "r²SCAN+rVV10": -1.4, "rev-vdW-DF2": -1.28, "optB88-vdW": -1.57, "HSE06-D3(BJ)": -1.33, "ωB97M-V": -1.44}, {"member": "amorphous Si₃N₄ with 4.3 NH₂ and 4.3 NH per nm²", "note": "HBpin + H* → BC₆H₁₂O₂* + H₂, up to 1.7 per nm².", "r²SCAN+rVV10": -1.25, "rev-vdW-DF2": -1.19, "optB88-vdW": -1.38, "HSE06-D3(BJ)": -1.25, "ωB97M-V": -1.28}, {"member": "bare Cu(111)", "note": "HBpin → BC₆H₁₂O₂* + ½ H₂ (scission of its B–H bond), up to 2.7 per nm².", "r²SCAN+rVV10": -0.52, "rev-vdW-DF2": -0.25, "optB88-vdW": -0.4, "RPBE": 1.15}, {"member": "bare Mo(110)", "note": "HBpin → BC₆H₁₂O₂* + ½ H₂ (scission of its B–H bond), up to 2.6 per nm².", "r²SCAN+rVV10": -1.66, "rev-vdW-DF2": -1.45, "optB88-vdW": -1.53, "RPBE": 0.26}, {"member": "bare Ru(0001)", "note": "HBpin → BC₆H₁₂O₂* + ½ H₂ (scission of its B–H bond), up to 2.5 per nm².", "r²SCAN+rVV10": -1.45, "rev-vdW-DF2": -1.17, "optB88-vdW": -1.26, "RPBE": 0.42}, {"member": "bare TiN(100)", "note": "HBpin → HBpin*, up to 2.2 per nm². Its own record lists a doubt.", "r²SCAN+rVV10": -1.86, "rev-vdW-DF2": -1.54, "optB88-vdW": -1.73, "RPBE": 0.3}, {"member": "bare W(110)", "note": "HBpin → BC₆H₁₂O₂* + ½ H₂ (scission of its B–H bond), up to 2.7 per nm². Its own record lists a doubt.", "r²SCAN+rVV10": -1.46, "rev-vdW-DF2": -1.2, "optB88-vdW": -1.28, "RPBE": 0.49}], "agreement": {"margin": 0.03, "all methods but RPBE": {"on_each_member's_sign": {"agree": 9, "disagree": 0}, "on_each_pair's_order": {"agree": 27, "disagree": 7, "too_close_to_tell": 2}}, "all methods": {"on_each_member's_sign": {"agree": 4, "disagree": 5}, "on_each_pair's_order": {"agree": 26, "disagree": 8, "too_close_to_tell": 2}}, "rev-vdW-DF2 against r²SCAN+rVV10": {"on_each_member's_sign": {"agree": 9, "disagree": 0}, "on_each_pair's_order": {"agree": 29, "disagree": 2, "too_close_to_tell": 5}, "mean_difference": 0.2, "mean_absolute_difference_as_percent_of_the_mean_size": 14.1, "mean_absolute_difference_in_changes_between_members_as_percent_of_their_mean_size": 26.6}, "optB88-vdW against r²SCAN+rVV10": {"on_each_member's_sign": {"agree": 9, "disagree": 0}, "on_each_pair's_order": {"agree": 27, "disagree": 7, "too_close_to_tell": 2}, "mean_difference": 0.02, "mean_absolute_difference_as_percent_of_the_mean_size": 10.3, "mean_absolute_difference_in_changes_between_members_as_percent_of_their_mean_size": 44.0}, "HSE06-D3(BJ) against r²SCAN+rVV10": {"on_each_member's_sign": {"agree": 4, "disagree": 0}, "on_each_pair's_order": {"agree": 6, "disagree": 0}, "mean_difference": 0.03, "mean_absolute_difference_as_percent_of_the_mean_size": 2.1, "mean_absolute_difference_in_changes_between_members_as_percent_of_their_mean_size": 18.7}, "ωB97M-V against r²SCAN+rVV10": {"on_each_member's_sign": {"agree": 4, "disagree": 0}, "on_each_pair's_order": {"agree": 6, "disagree": 0}, "mean_difference": -0.05, "mean_absolute_difference_as_percent_of_the_mean_size": 3.4, "mean_absolute_difference_in_changes_between_members_as_percent_of_their_mean_size": 11.5}, "RPBE against r²SCAN+rVV10": {"on_each_member's_sign": {"agree": 0, "disagree": 5}, "on_each_pair's_order": {"agree": 8, "disagree": 1, "too_close_to_tell": 1}, "mean_difference": 1.91, "mean_absolute_difference_as_percent_of_the_mean_size": 137.7, "mean_absolute_difference_in_changes_between_members_as_percent_of_their_mean_size": 36.7}}}]}